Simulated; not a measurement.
{"film": "amorphous TeO₂", "guest": "Pt", "charge": "0", "method": "Plane-wave PAW DFT in our DFT code, at Γ, in fixed periodic cells with one added atom of the guest. Many starts were proposed by a learned potential, and r²SCAN found every structure here, with a cutoff of 330 eV, coarse grids and a held total spin. Energies are single points at those structures, with a free spin and the program's search for lower electronic states, in r²SCAN, r²SCAN+rVV10 and PBEsol at 570 eV, and in HSE06 and DD-PBE0 at 510 eV. (The cutoffs are smooth, and the program's warnings quote their upper ends, 10% higher.) Another method may prefer another site, spin or path than r²SCAN's. DD-PBE0 is PBE0 with 1/ε∞ of exact exchange, here 0.22. A full shell with a wide gap was tested for a magnetic state only in r²SCAN. There is no spin–orbit coupling, and no thermal or zero-point term. A cell's highest filled and lowest empty Kohn–Sham levels are given where they lie at the guest, shifted for its images, which can put them outside the gap.", "cells": "The film is modelled by 6 periodic cells, with no surface, which were chosen from 8 for a low energy and a wide gap. First the learned potential PET-MAD-S 1.6 quenched them from the melt at a median rate of about 50 K/ps, with springs to keep hot anions from pairing. r²SCAN, in an earlier build of our DFT code, then aged each by keeping whichever of over 100 local disturbances lowered it, and r²SCAN+rVV10 relaxed it to zero stress. This record uses 2 of them.", "check_against_measurements": "This film and charge haven't been checked. In the method's main check, which it missed, singly charged ions' barriers in SiO₂ and As₂Se₃ were about a quarter too low. Six looser comparisons were from 56% too low to 31% too high, and four disputed or doubtful measurements were missed by factors of 2 to 9.", "known_errors": "Cells' barriers scatter by a median 21% of their mean. A missed chain leaves a barrier too high, and a missed site too low. Searched twice as hard from another seed, 11 barriers under 2.8 eV moved by a mean of 7% (37% at worst). Higher ones are usually too high: 11 moved by a mean of 12% (39% at worst), mostly downwards. The RPA, at r²SCAN's structures, differed from 113 full shells' barriers by a mean of 4%, and VASP's r²SCAN from 14 barriers by 1%. In cells four times as large, 9 barriers at charge +1 moved by a mean of 1.4%, and 3 other saddles weren't found again. Real films have rarer and deeper traps, and other defects, than a few small cells do.", "film_alone": {"atoms_in_a_cell": {"O": 68, "Te": 34}, "density_g_per_cm3": 5.61, "r²SCAN_permittivity_at_Γ_as_a_median_of_three_cells": {"static": 24.56, "optical": 4.49}, "gap_at_Γ_eV": {"r²SCAN": 3.12, "r²SCAN+rVV10": 3.09, "PBEsol": 2.74, "HSE06": 3.91, "DD-PBE0": 4.42}}, "definitions": "A cell's barrier is the highest top on the lowest chain of hops found that takes the guest from its lowest site to a site at least 10 Å away, and counts from the lowest site. The search, in r²SCAN, pulled the guest from the low sites in many directions, ran elastic bands between some of them, converged the saddles that mattered, and relaxed to both sides of each. The other methods were run only at the first site and r²SCAN's one or two highest tops, so they can miss their own highest. It's that atom's own barrier, with no field and no other defect. The charge is the whole cell's, and the barrier has no correction for its images. The film's strain energy is that of its atoms as they stand, with the guest taken away, over the untouched film. Its lasting change compares the last site with the first, each emptied and relaxed. Two of the film's atoms count as bonded up to 0.33 Å over their covalent radii's sum, unless both are Si, Ge, B or P and they share two or more N, O or C neighbours. A bond is listed as broken or made only if their distance also changes by over 0.5 Å, and a metal's contacts with metals, Si or Ge aren't listed.", "this_charge's_mean_energy_over_the_stablest_at_mid-gap_eV": {"r²SCAN": 0.0, "HSE06": 0.0}, "mean_barrier_eV": {"r²SCAN": 2.04, "r²SCAN+rVV10": 2.03, "PBEsol": 2.09, "HSE06": 2.17, "DD-PBE0": 2.16}, "methods_spread_percent_of_r²SCAN's": 7, "methods_agree_on_the_cells'_order": false, "rates": {"about": "log₁₀ of the rate a second of such a move, from each method's mean barrier, with an assumed prefactor of 10¹³ a second, no field, and the film and the charge unchanged. An error of 0.2 eV is 1.5 powers of ten at 400 °C.", "100 °C": {"r²SCAN": -14.6, "r²SCAN+rVV10": -14.4, "PBEsol": -15.2, "HSE06": -16.3, "DD-PBE0": -16.2, "r²SCAN's_slowest_and_fastest_cells": [-16.5, -12.5]}, "400 °C": {"r²SCAN": -2.3, "r²SCAN+rVV10": -2.2, "PBEsol": -2.6, "HSE06": -3.2, "DD-PBE0": -3.2, "r²SCAN's_slowest_and_fastest_cells": [-3.3, -1.1]}}, "by_cell": {"cell 1": {"search": "6 paths that a learned potential proposed, 441 pulls (172 of them drawing together atoms of the film that had lost a bond) and 27 bands met 282 sites and 59 converged saddles, in 23,660 force calls, of which the last 4,729 gained little or nothing.", "barrier_eV": {"r²SCAN": 1.89, "r²SCAN+rVV10": 1.88, "PBEsol": 2.15, "HSE06": 2.09, "DD-PBE0": 2.07}, "r²SCAN": {"lowest_site": {"film's_bonds_changed": {"broken": {"Te–O": 6}, "made": {"Te–O": 5}}, "neighbours_Å": "O 2.00, O 2.05, O 2.14, Te 2.49", "guest's_Bader_charge_e": 0.38, "cell's_moment_μB": 0, "film's_strain_energy_eV": 4.05, "atoms_within_3.6_Å_of_the_guest_xyz": "O 1.88 0.68 0.08; O -1.98 -0.45 -0.28; O 0.50 0.36 -2.05; Te -0.46 -0.49 2.40; Te 1.46 2.42 1.16; Te 2.37 -0.04 -1.96; Te -2.84 1.20 -0.06; O -1.76 0.91 2.56; Te -0.71 -1.74 -2.70; O 1.12 0.43 3.26; O 1.75 -1.94 2.33; O 1.09 -2.25 -2.50; O -0.85 -3.32 -0.92"}, "highest_top": {"distance_from_the_lowest_site_Å": 7.1, "film's_bonds_changed_since_then": {"broken": {"Te–O": 5}, "made": {"Te–O": 6}}, "neighbours_Å": "O 2.19, O 2.48, Te 2.63, Te 2.70", "guest's_Bader_charge_e": 0.22, "cell's_moment_μB": 0, "highest_filled_level": {"over_the_film's_valence_edge_eV": 1.03, "share_on_the_guest": 0.61}, "film's_strain_energy_eV": 0.54, "atoms_within_3.6_Å_of_the_guest_xyz": "O 1.78 1.24 0.32; O -1.93 -0.21 -1.54; Te -1.88 1.81 -0.25; O 1.82 -0.79 1.76; Te -0.65 -1.62 -2.06; O -0.92 0.32 2.53; O -2.05 -1.61 0.89; O 1.25 1.79 -2.22; O 2.66 -0.39 -1.72; O -3.11 0.93 0.88; Te 2.86 1.47 -1.32; O 1.18 1.86 2.83"}, "hops": [{"top_eV": 1.65, "neighbours_at_the_top_Å": "O 2.01, O 2.10, Te 2.60, Te 2.73, Te 3.05", "next_site_eV": 0.64, "neighbours_there_Å": "O 2.00, O 2.11, Te 2.76, Te 2.86, Te 2.88", "guest_moves_Å": 0.7, "film's_largest_move_Å": 2.4, "lesser_sites_passed": 2}, {"top_eV": 1.18, "top_is": "the highest point of a pull or a band, as no saddle converged", "neighbours_at_the_top_Å": "O 2.16, O 2.28, Te 2.65, Te 2.91, Te 2.94", "next_site_eV": 0.1, "neighbours_there_Å": "O 2.05, O 2.09, O 2.29, Te 2.51, Te 2.93, Te 3.20", "guest_moves_Å": 1.3, "film's_largest_move_Å": 1.1}, {"top_eV": 1.89, "neighbours_at_the_top_Å": "O 2.19, O 2.48, Te 2.63, Te 2.70", "next_site_eV": 0.59, "neighbours_there_Å": "O 2.01, O 2.04, Te 2.58", "guest_moves_Å": 6.4, "film's_largest_move_Å": 0.7, "lesser_sites_passed": 8}, {"top_eV": 1.34, "neighbours_at_the_top_Å": "O 2.05, O 2.27, Te 2.75, Te 2.91", "next_site_eV": 0.71, "neighbours_there_Å": "O 2.07, O 2.15, Te 2.46, Te 2.51", "guest_moves_Å": 1.3, "film's_largest_move_Å": 1.4}, {"top_eV": 1.3, "neighbours_at_the_top_Å": "O 2.37, O 2.40, O 2.43, Te 2.44, Te 2.52", "next_site_eV": 0.32, "neighbours_there_Å": "O 2.08, O 2.17, Te 2.50, Te 2.52", "guest_moves_Å": 1.5, "film's_largest_move_Å": 0.6}, {"top_eV": 1.38, "neighbours_at_the_top_Å": "O 2.02, O 2.07, Te 2.51, Te 3.30", "next_site_eV": 1.02, "neighbours_there_Å": "O 2.00, O 2.05, Te 2.50, O 2.57", "guest_moves_Å": 1.3, "film's_largest_move_Å": 1.6}], "film's_bonds_changed_at_the_end": {"broken": {"Te–O": 9}, "made": {"Te–O": 7}}, "lasting_change_in_the_film_eV": -1.96}}, "cell 2": {"search": "5 paths that a learned potential proposed, 164 pulls (33 of them drawing together atoms of the film that had lost a bond) and 13 bands met 148 sites and 24 converged saddles, in 8,296 force calls, of which the last 3,941 gained little or nothing.", "barrier_eV": {"r²SCAN": 2.18, "r²SCAN+rVV10": 2.18, "PBEsol": 2.03, "HSE06": 2.25, "DD-PBE0": 2.26}, "r²SCAN": {"lowest_site": {"film's_bonds_changed": {"broken": {"Te–O": 4}, "made": {"Te–O": 5}}, "neighbours_Å": "O 1.99, O 2.06, O 2.09, Te 2.48", "guest's_Bader_charge_e": 0.54, "cell's_moment_μB": 0, "highest_filled_level": {"over_the_film's_valence_edge_eV": 0.39, "share_on_the_guest": 0.6}, "film's_strain_energy_eV": 3.88, "atoms_within_3.6_Å_of_the_guest_xyz": "O -1.18 0.88 1.33; O 1.72 -0.63 -0.94; O 1.52 1.10 0.93; Te -1.82 -1.25 -1.14; O 1.44 -0.95 2.59; Te 1.24 1.11 2.82; O 0.55 -3.08 -1.07; O -3.23 -0.86 0.22; Te 3.33 0.40 -0.31; O 0.18 1.01 -3.31; O -2.73 0.18 -2.19; Te -3.02 0.80 1.69"}, "highest_top": {"distance_from_the_lowest_site_Å": 3.6, "film's_bonds_changed_since_then": {"broken": {"Te–O": 4}, "made": {"Te–O": 6}}, "neighbours_Å": "O 2.23, O 2.39, Te 2.41, Te 3.00", "guest's_Bader_charge_e": -0.1, "cell's_moment_μB": 0, "highest_filled_level": {"over_the_film's_valence_edge_eV": 0.81, "share_on_the_guest": 0.53}, "film's_strain_energy_eV": 0.85, "atoms_within_3.6_Å_of_the_guest_xyz": "O 0.21 -2.22 0.05; O -0.10 -0.68 2.29; Te 1.31 1.51 -1.35; Te 1.37 -1.76 1.45; O -2.59 0.58 -0.49; O -0.47 2.40 -1.69; Te -2.79 -0.93 0.60; O 1.10 0.46 -2.99; O 0.04 2.14 2.53; O -0.56 -1.87 -2.72; Te -2.29 2.20 1.18; O -2.78 0.60 2.07; O 3.18 0.76 -1.34; Te -0.82 -0.09 -3.46"}, "hops": [{"top_eV": 2.18, "neighbours_at_the_top_Å": "O 2.23, O 2.39, Te 2.41, Te 3.00", "next_site_eV": 1.04, "neighbours_there_Å": "O 2.03, O 2.13, Te 2.54, Te 2.83, Te 2.84", "guest_moves_Å": 4.5, "film's_largest_move_Å": 1.4, "lesser_sites_passed": 6}, {"top_eV": 1.94, "neighbours_at_the_top_Å": "O 2.06, O 2.24, Te 2.54, Te 2.84, Te 2.93", "next_site_eV": 0.69, "neighbours_there_Å": "O 1.99, O 2.02, Te 2.67, Te 2.91", "guest_moves_Å": 2.1, "film's_largest_move_Å": 1.1}, {"top_eV": 1.67, "neighbours_at_the_top_Å": "O 1.98, O 2.20, O 2.35, Te 2.66, Te 2.98, Te 3.23", "next_site_eV": 1.1, "neighbours_there_Å": "O 1.99, O 2.01, O 2.46, Te 2.58, Te 3.12, Te 3.18", "guest_moves_Å": 1.0, "film's_largest_move_Å": 1.6, "lesser_sites_passed": 1}, {"top_eV": 1.91, "neighbours_at_the_top_Å": "O 2.06, O 2.40, Te 2.44, Te 2.72", "next_site_eV": 1.2, "neighbours_there_Å": "O 2.00, O 2.09, Te 2.64, Te 2.80, Te 2.84", "guest_moves_Å": 2.2, "film's_largest_move_Å": 1.4, "lesser_sites_passed": 2}, {"top_eV": 2.03, "neighbours_at_the_top_Å": "O 2.12, Te 2.37, O 2.45, Te 2.85", "next_site_eV": 0.68, "neighbours_there_Å": "O 2.00, O 2.05, Te 2.67, Te 2.80, Te 3.00", "guest_moves_Å": 2.7, "film's_largest_move_Å": 1.3, "lesser_sites_passed": 1}, {"top_eV": 1.92, "neighbours_at_the_top_Å": "O 2.09, O 2.33, O 2.40, Te 2.58, Te 2.70", "next_site_eV": 1.14, "neighbours_there_Å": "O 1.99, O 2.16, O 2.38, Te 2.46, Te 3.29", "guest_moves_Å": 2.0, "film's_largest_move_Å": 0.9}], "film's_bonds_changed_at_the_end": {"broken": {"Te–O": 5}, "made": {"Te–O": 3}}, "lasting_change_in_the_film_eV": -0.4}}}, "run_times": ["further relaxations at one charge, in r²SCAN at the searches' cutoff, in our DFT code, 2 runs (103 atoms): 105 to 112 s each on one H100.", "a stretch of the search for hops, in r²SCAN at the searches' cutoff, in our DFT code, 4 runs (103 atoms): 393 to 2,216 s each on one H100.", "searches for saddles and their ends with a learned potential, and not DFT, 4 runs (103 atoms): 397 to 637 s each on one shared H100.", "saddles from proposed paths, in r²SCAN at the searches' cutoff, in our DFT code, 2 runs (103 atoms): 114 to 117 s each on one H100.", "bands that could complete a lower chain, in r²SCAN at the searches' cutoff, in our DFT code, 2 runs (103 atoms): 57 to 65 s each on one H100.", "single points in r²SCAN, with the search for lower states, in our DFT code, 8 runs (102 to 103 atoms): 61 to 829 s each on 8 vCPUs (AMD EPYC 9755).", "single points in r²SCAN, then r²SCAN+rVV10, then PBEsol, with the search for lower states, in our DFT code, 5 runs (103 atoms): 215 to 443 s each on 8 vCPUs (AMD EPYC 9755).", "single points in HSE06, then DD-PBE0, with the search for lower states, in our DFT code, 5 runs (103 atoms): 33 to 45 s each on one H100.", "relaxations of the film with the guest taken out, in r²SCAN at the searches' cutoff, in our DFT code, 2 runs (102 atoms): 338 to 413 s each on 4 vCPUs (AMD EPYC 9755)."]}